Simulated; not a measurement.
{"formula": "Pb3GeO5", "space_group": "P2_1", "property": "orbital make-up of the electronic states", "method": {"name": "r²SCAN, with Löwdin's projections of the states", "program": "our DFT code", "known_error": "In our tests on 61 crystals, our DFT code and VASP agreed within 0.05 eV on a centre and 1 point on a share nine times in ten, but another choice of orbitals often changes a share by 10 to 60% of itself, and typically moves a centre by 0.1 eV, or by 0.3 for an early metal's d and 0.7 for a metal's p."}, "notes": ["Our DFT code projects the states on free atoms' orbitals, made orthogonal by Löwdin's method, and our own script averages over energy, so counts and shares are approximate.", "A shell's centre is the mean energy of the middle 80% of its filled states, over all its element's atoms, and its marks are the means around their 10% and 90% points. Its count includes its share of the bonds, so a formally empty shell has one too.", "What a shell has below the lowest energy that is counted, as in the 2s bands of N, O and F, is left out, so its count can be short.", "Energies are from the valence-band top, and states are counted down to −12 eV, or −17 for Pb 6s and Ge 4s. A shell may have gaps between its marks, so its centre is a mean and needn't be a level. Weight in a distant band can pull a mark far out, and the centre too.", "The shares of the highest filled and the lowest empty state are means over any states that are degenerate with them. Those within 0.3 eV can differ, since a flatter band nearby can outweigh that state.", "The rest of the states lies in shells that aren't named, such as most elements' outer s, or in no orbital, as between the atoms.", "These states are calculated without spin–orbit coupling, which would split Pb 6p.", "The remaining notes are on the crystal's structure and ground state.", "The gap in r²SCAN is typically 20 to 30% too narrow, by our tests.", "With spin–orbit coupling a gap in r²SCAN is usually too narrow, so it needn't be nearer the real one than the gap without."], "caution": "The crystal's structure or ground state is in some doubt; see the notes after the results.", "values": {"filled_shells": {"Pb 6s": {"electrons_per_atom": 1.8, "centre_eV": -5.7, "lower_mark_eV": -7.9, "upper_mark_eV": -0.7}, "Pb 6p": {"electrons_per_atom": 1.1, "centre_eV": -2.78, "lower_mark_eV": -5.5, "upper_mark_eV": -0.7}, "Ge 4s": {"electrons_per_atom": 0.6, "centre_eV": -7.14, "lower_mark_eV": -8.8, "upper_mark_eV": -5.4}, "Ge 4p": {"electrons_per_atom": 1.0, "centre_eV": -4.09, "lower_mark_eV": -5.9, "upper_mark_eV": -2.5}, "O 2p": {"electrons_per_atom": 5.0, "centre_eV": -2.54, "lower_mark_eV": -5.9, "upper_mark_eV": -0.8}}, "shares_within_0.3_eV_of_the_valence_band_top_percent": {"O 2p": 64, "Pb 6s": 22, "Pb 6p": 11, "the rest": 2}, "shares_within_0.3_eV_of_the_conduction_band_bottom_percent": {"Pb 6p": 68, "O 2p": 10, "Pb 6s": 3, "Ge 4p": 2, "the rest": 16}, "shares_of_the_highest_filled_state_percent": {"O 2p": 64, "Pb 6s": 25, "Pb 6p": 10, "the rest": 1}, "shares_of_the_lowest_empty_state_percent": {"Pb 6p": 66, "O 2p": 9, "Pb 6s": 5, "Ge 4p": 3, "the rest": 17}}, "structure": {"cell": {"a": 5.314, "b": 10.552, "c": 5.543, "beta": 93.17}, "sites": [["Pb", "2a", 0.0058, 0, 0.019], ["Pb", "2a", 0.0146, 0.7332, 0.4953], ["Pb", "2a", 0.476, 0.2487, 0.0526], ["Ge", "2a", 0.4758, 0.0082, 0.5536], ["O", "2a", 0.1248, 0.6936, 0.8933], ["O", "2a", 0.2, 0.5434, 0.4029], ["O", "2a", 0.3332, 0.0691, 0.8109], ["O", "2a", 0.3296, 0.0904, 0.3058], ["O", "2a", 0.4265, 0.8446, 0.5323]], "relaxed_in": "r²SCAN", "starting_structure": "a measured one from the Crystallography Open Database"}, "ground_state": {"method": "r²SCAN", "program": "our DFT code", "energy_above_hull_meV_per_atom": 0, "magnetic_order": "none"}, "notes_on_the_results": {"notes": ["The remaining notes are on the crystal's structure and ground state.", "Learned potentials relaxed some other structures of this formula and put them higher, and DFT didn't calculate them, so one may still be lower."]}, "run_times": {"this_property": ["Our DFT code, r²SCAN single point with density of states (18 atoms, 75 k-points, 660-point k-mesh for the density of states): 1.7 min on 16 vCPUs (AMD EPYC)."]}}